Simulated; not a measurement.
{"fragment": "SiFI2", "formula": "SiFI2", "face": "Ti₅Si₃(0001)", "about": "Part of a network of reactions for the thermal atomic layer deposition of Ti5Si3 on itself. The slab was cut from the crystal at rev-vdW-DF2's lattice (a = 7.444, c = 5.105 Å), and is 7.7 Å thick, with its lowest 53% of atoms held and Si and Ti outermost. In rev-vdW-DF2 it had the lowest surface energy of 13 endings of 3 low-index faces that aren't polar, each in its smallest cell, at chemical potentials midway between those of the film's equilibria with its two neighbouring solids. It's a magnet in rev-vdW-DF2, with up to 0.3 μB on an atom, and the learned potentials that proposed its structures take no spin. In rev-vdW-DF2's tests of this slab with Cl, CO and an adatom, a finer k-mesh than the energies' moved an energy of adsorption by up to 0.005 eV (0.2%), and more held layers by 0.08 eV (3.8%), where the percentages are of those energies' mean size. The moments lie in the slab's held underside, and the calculated crystal has none. They vary by a few μB a cell with the method and the k-mesh, at little cost in energy. r²SCAN+rVV10 would make the clean slab a stronger magnet, and 10 meV an atom lower than without spin, but that state isn't used.", "method": "Plane-wave PAW DFT. rev-vdW-DF2 made the structures and vibrations, from starts that learned potentials proposed, and r²SCAN+rVV10, optB88-vdW and RPBE are single points on those structures. optB88-vdW is close kin to rev-vdW-DF2, so their agreement shows little, and RPBE has no dispersion, so it binds large fragments too weakly. A star marks what is adsorbed. Each fragment is alone in its cell on a clean face, where a film that grows is crowded and rough. Energies are electronic, with no zero-point energy unless they say so. The slab is Ti54Si36, with its lowest 48 atoms held, in a cell of 1.44 nm² by 25 Å, with a dipole correction. Its k-mesh is 2×2 shifted for structures and 3×3 shifted for energies, which are extrapolated from a Gaussian smearing of 0.2 eV. Each energy had a search for lower electronic states. rev-vdW-DF2's also tested for a magnet, and the other methods have spin only where it found one. Free molecules and solids were relaxed in rev-vdW-DF2 too, in cells and meshes of their own, and each method has one cutoff for them and the slab. Atoms count as bonded within 1.22 times the sum of their covalent radii plus 0.1 Å, and hollows of different stacking aren't told apart. Wavenumbers are with the slab held still, so by the reduced mass the stretch of a bond to one of its atoms is too low, by up to about half where that atom is much the lighter.", "search": "The learned potential PET-MAD relaxed 112 starts, which were made by docking it at random sites. It then tried 64 changes to the lowest. Another learned potential relaxed 144 more starts. DFT relaxed 2 of the proposed structures.", "known_errors": ["Against 9 binding energies of H, O and small molecules on Ru, Rh and Ir, derived from measurements, the mean absolute error was 0.33 eV (29% of the mean size) in rev-vdW-DF2, 0.49 (43%) in r²SCAN+rVV10, 0.33 (29%) in optB88-vdW and 0.29 (25%) in RPBE. In rev-vdW-DF2, all of them were too strong. RPBE's error is mostly that of NH₃ and two alkanes, which it binds too weakly or not at all. In rev-vdW-DF2, 7 differences between them of over 0.2 eV (0.61 on average) were 25% off, and 100% had the right sign. So rev-vdW-DF2 missed our pass mark (0.2 eV and 25%, with differences under 50% off and 85% right in sign). Trends between faces are barely tested. No measured case had a halogen, a precursor or a large ligand, or was on Mo or a compound.", "A random 75 early fragments were searched again, about three times as hard and from another seed. In rev-vdW-DF2 that found a state over 0.1 eV lower (3% of a mean formation energy) in 6 of them, by at most 0.8 eV. The larger ones among them had had about 50 to 65 starts on PET-MAD, where later ones have 112."], "first_starts_that_became_something_else_on_PET-MAD": {"SiFI* + I*": 35, "SiF* + 2 I*": 12, "SiI2* + F*": 5, "F* + 2 I* + Si*": 2, "others": 1}, "formation_energy_eV": {"reaction": "HF(g) + SiH4(g) + 2 HI(g) → SiFI2* + 3.5 H2(g)", "rev-vdW-DF2": -5.4, "r²SCAN+rVV10": -5.6, "optB88-vdW": -5.43, "RPBE": -3.92, "range": "1.68 eV, 33% of their mean size (0.20 eV without RPBE)", "signs": "agree"}, "in_rev-vdW-DF2": {"bonded": "F to 1 Ti; Si to 3 Ti; I to 1 Ti (×2)", "bonds_to_the_slab_Å": {"F1–Ti(s)": [2.37], "Si2–Ti(s)": [2.59, 2.59, 2.6], "I3–Ti(s)": [2.98], "I4–Ti(s)": [2.98]}, "own_bonds_Å": {"F1–Si2": 1.68, "Si2–I3": 2.56, "Si2–I4": 2.56}, "bader_charge_e": -0.87, "bader_charges_e": {"F1": -0.87, "Si2": 0.82, "I3": -0.41, "I4": -0.41}, "work_function_eV": {"clean": 4.54, "with_it": 4.55}, "d_band_centre_of_the_bonded_atoms_when_clean_eV": 0.95, "moment_of_the_cell_μB": {"clean": 2.07, "with_it": 1.95}, "largest_move_of_a_slab_atom_Å": 0.12, "wavenumbers_cm-1": "38 38 50 71 83 98 168 182 205 316 318 675", "poses_and_their_eV_above_it_on_the_structures_mesh": [["F to 1 Ti; Si to 3 Ti; I to 1 Ti (×2)", 0.0], ["F to 1 Ti; Si to 3 Si and 3 Ti; I to 1 Ti (×2)", 0.6]], "structure_Å": "F1 0.00 0.00 2.21; Si2 -1.38 -0.79 1.66; I3 -3.28 0.43 2.87; I4 -1.27 -3.05 2.87; Ti(s) 0.25 0.14 -0.14; Ti(s) -1.40 -2.71 -0.08; Ti(s) -3.04 0.14 -0.08"}, "doubts": ["Some of these results are doubtful; see the notes after them."], "notes_on_the_results": {"doubts": ["It has no spin in r²SCAN+rVV10, which would make the slab a stronger magnet. Its energy includes rev-vdW-DF2's change with spin less the clean slab's, of -0.01 eV.", "It had the program's warning on its electronic state: unconfirmed state."]}, "run_times": ["a search for a fragment's poses with the learned potential PET-MAD (94 atoms): 475 s on 16 vCPUs (AMD EPYC).", "relaxations with a learned potential, and not DFT (94 atoms): 19 s on one shared H100.", "rev-vdW-DF2 relaxation of a slab, 3 runs (90 to 94 atoms): 360 to 1,297 s each on 16 vCPUs (AMD EPYC, Intel Xeon).", "rev-vdW-DF2 single point on a slab, with a search for lower electronic states, 5 runs (90 to 94 atoms): 38 to 9,352 s each on 16 vCPUs (AMD EPYC, Intel Xeon).", "r²SCAN+rVV10 single point on a slab, with a search for lower electronic states, 2 runs (90 to 94 atoms): 263 to 334 s each on 16 vCPUs (AMD EPYC, Intel Xeon).", "optB88-vdW single point on a slab, with a search for lower electronic states, 2 runs (90 to 94 atoms): 889 to 4,181 s each on 16 vCPUs (AMD EPYC, Intel Xeon).", "RPBE single point on a slab, with a search for lower electronic states, 2 runs (90 to 94 atoms): 1,175 to 1,291 s each on 16 vCPUs (AMD EPYC, Intel Xeon).", "rev-vdW-DF2 force constants of an adsorbate by finite differences in the DFT code (94 atoms): 2,326 s on 16 vCPUs (Intel Xeon)."]}